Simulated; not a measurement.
{"formula": "BaAu2Ga", "space_group": "Pmmn", "property": "optical response and colour of a metal", "method": {"name": "r²SCAN", "program": "dft", "known_error": "In our tests on 21 metals, its reflectance near 633 nm missed the measured one by 4 percentage points in the median, but by 19 to 28 in copper, TiN and AuAl₂, and in an earlier test by 38 in VN."}, "notes": ["The spectrum is that of independent particles, without local fields or spin–orbit coupling. The free electrons' damping isn't calculated, but taken as 0.1 eV. The transitions between bands are smeared by 0.1 eV, and their lifetimes, which would smooth peaks and dips, are left out.", "r²SCAN puts the filled d bands of Au too high, so any transitions from them begin too low, in a true metal by some tenths of an eV.", "The lowest plasmon is taken as the first energy at which ε₁ rises through zero with an ε₂ under 2, or under 5 if that zero is sharp. The strongest peak of energy loss can lie far higher. Over 8 eV ε₁ often grazes zero, so the plasmon can be many eV wide, and another zero could have counted. Its energy hasn't been tested against measurement."], "structure": {"origin_choice": 2, "cell": {"a": 4.636, "b": 7.111, "c": 6.234}, "sites": [["Ba", "2a", 0.25, 0.25, 0.1244], ["Au", "4e", 0.25, 0.044, 0.6291], ["Ga", "2b", 0.25, 0.75, 0.3552]], "relaxed_in": "r²SCAN", "starting_structure": "a calculated one from the Open Quantum Materials Database"}, "values": {"unscreened_plasma_energy_of_free_electrons_eV": 4.3, "least_unscreened_plasma_energy_over_polarisations_eV": 1.35, "polarisation_of_plasmon_and_onset": "along a", "lowest_plasmon_eV": 8.12, "interband_onset_eV": null, "reflectance_percent": {"450 nm": 51, "550 nm": 58, "633 nm": 58, "650 nm": 59}, "permittivity_at_633_nm": {"ε1": -5.2, "ε2": 11}, "interband_ε2": {"0.5 eV": 52, "0.75 eV": 45, "1 eV": 25, "1.25 eV": 20, "1.5 eV": 17, "2 eV": 11, "3 eV": 7.5, "5 eV": 5.6}, "plasmonic_quality_−ε1/ε2_at_633_nm": 0.46, "colour_CIELAB": {"L*": 80, "a*": -2, "b*": 6, "C*": 6}, "sunlight_absorbed_by_an_opaque_piece_percent": 39, "daylight_through_a_10_nm_film_percent": 34, "width_of_hyperbolic_range_eV": 0.0, "absorption_of_a_small_sphere_in_water_um2_per_um3": {"400 to 700 nm": 26, "700 to 1350 nm": 4.7}, "mean_interband_ε2_from_800_to_2500_nm": 31}, "ground_state": {"method": "r²SCAN", "program": "dft", "energy_above_hull_meV_per_atom": 88, "magnetic_order": "none"}, "notes_on_the_results": {"notes": ["A reflectance is a flat surface's at normal incidence, and the colour is that of its mirror reflection in daylight. They and ε are means over polarisations. The film is free-standing, and the sunlight is AM1.5G. The sphere is far smaller than the wavelength, and a value for a range is a mean over photon energy.", "The crystal is so anisotropic that the film is calculated from the whole tensor of ε, and not from its mean. The film's value is the daylight that passes through flat grains which are much wider than the wavelength, averaged over all their orientations, for unpolarised light that falls face on. A single crystal 10 nm thick would pass 31 to 38%, depending on its orientation. A film whose grains are far smaller than its thickness would pass 34%, by Bruggeman's effective medium. We haven't tested either model of the grains against a measured film, and grains of a size between them can give a value outside both.", "The free electrons' plasma energy is 4.30 eV (5.4 along a, 4.9 along b and 1.4 along c). The plasmon is given for light polarised along a, where the crystal conducts best. With the transitions between bands, the lowest plasmon lies at 8.12 eV, where that polarisation's ε₁ rises through zero and ε₂, with the free electrons' part, is 1.7.", "For light polarised along a, the ε₂ of the transitions between bands is already over 1 at 0.3 eV, the lowest energy that is looked at, so no onset is given. A clear window, in which it stays under 1 just above the plasmon, is looked for only where the plasmon lies under 5 eV.", "At 633 nm, by axis, ε is −14 + 12i along a, −8.8 + 12i along b and 6.7 + 11i along c. Depending on the polarisation, it reflects 73% along a, 64% along b and 37% along c, a contrast of 36 points.", "The absorption of a small sphere of it in water has no strong, clear peak between 0.5 and 5 eV, but rises to 78 μm² per μm³ by 5 eV. The sphere's plasmon needs ε₁ near −3.5 and a small ε₂.", "From 3.13 eV to 6.29 eV, ε₁ is negative for one polarisation and positive for another, and that is the widest of several such stretches. But to count as hyperbolic it has to be larger in size than ε₂ in both, and no such range is 0.05 eV wide. Within that stretch it comes nearest at 4.24 eV, where ε is −1.7 + 5.2i along a, −1.5 + 5.1i along b and 1.9 + 5.9i along c."]}, "run_times": {"this_property": ["r²SCAN single point with independent-particle optics (8 atoms, 280 k-points, 140-point k-mesh for the optics, 129 bands, k·p interpolation between the k-points): 1.7 min on 4 vCPUs (Intel Xeon)."]}}